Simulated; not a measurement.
{"formula": "Bi2Te2Se", "space_group": "R-3m", "property": "Seebeck coefficient against doping and temperature", "of": {"carriers": "holes"}, "method": {"name": "Boltzmann equation at a constant relaxation time, on HSE06's bands with spin–orbit coupling, as our own script fitted them to its levels and r²SCAN's", "program": "The DFT code and BoltzTraP2 26.3.1", "known_error": "In our tests on 16 doped crystals with gaps under 1 eV in r²SCAN, it missed 66 measured coefficients by 20 μV/K in the median, and nine in ten by under 70. Our checks add no k-points between the lines that a note describes, so a value can occasionally be off by several times what they show, above all where many bands cross near an edge, as in a supercell."}, "notes": ["The undoped values hang on the gap, and the coefficient above all on the assumption that electrons and holes have the same relaxation time. At 300 K they hold only for a perfect crystal, since a real one's defects can outnumber so few carriers.", "Each mass is that of one parabolic band with as many holes and the same conductivity or Seebeck coefficient. Those are of the holes alone, and count the undoped crystal's own among them.", "The values without an axis are for grains of all orientations side by side.", "While one sign of carrier conducts, the coefficient depends on how the relaxation time changes with energy, and not on its length. The second set of values has scattering in proportion to the density of states, which in doped crystals missed measurements by more, nearly always falling short, and sometimes had the wrong sign.", "Doping only moves the Fermi level in the static crystal's bands, which is crude at 10²¹ per cm³. Phonon drag and polarons are left out, and whether the crystal can be so doped or so heated isn't calculated.", "The remaining notes are on the crystal's structure and ground state.", "The ground state's two gaps alone don't show whether spin–orbit coupling has inverted the bands.", "Without spin–orbit coupling, the gap in r²SCAN+rVV10 of a compound of Pb, Bi or Po can be far wider than the real one, as it is in PbTe and Bi₂Te₃.", "With spin–orbit coupling a gap in r²SCAN+rVV10 is usually too narrow, unless the bands are inverted, so it needn't be nearer the real one than the gap without."], "caution": "Some of these results are doubtful; see the notes after them.", "structure": {"cell": {"a": 4.302, "c": 30.935}, "sites": [["Bi", "6c", 0, 0, 0.3931], ["Te", "6c", 0, 0, 0.2168], ["Se", "3a", 0, 0, 0]], "relaxed_in": "r²SCAN+rVV10", "starting_structure": "a calculated one from the Materials Project"}, "values": {"net_doping_per_cm3": [1e+18, 1e+19, 1e+20, 1e+21], "seebeck_coefficient_microvolt_per_K": {"300 K": [504, 321, 135, 30], "600 K": [20, 291, 206, 69], "900 K": [-14, 69, 238, 112]}, "seebeck_coefficient_with_scattering_by_density_of_states_microvolt_per_K": {"300 K": [361, 289, 101, 1], "600 K": [-225, -57, 153, 15], "900 K": [-165, -160, 72, 38]}, "seebeck_coefficient_by_axis_microvolt_per_K": {"a": {"300 K": [499, 318, 132, 28], "600 K": [-13, 274, 202, 65], "900 K": [-42, 38, 229, 106]}, "c": {"300 K": [530, 336, 148, 37], "600 K": [343, 389, 224, 83], "900 K": [281, 322, 279, 133]}}, "conductivity_over_relaxation_time_1e18_per_ohm_m_s": {"300 K": [0.11, 1.0, 9.4, 51], "600 K": [0.66, 1.0, 7.8, 49], "900 K": [2.5, 2.5, 6.8, 47]}, "conductivity_over_relaxation_time_by_axis_1e18_per_ohm_m_s": {"a": {"300 K": [0.14, 1.3, 12, 60], "600 K": [0.91, 1.3, 9.6, 58], "900 K": [3.4, 3.3, 8.3, 55]}, "c": {"300 K": [0.047, 0.46, 4.5, 32], "600 K": [0.18, 0.47, 4.1, 32], "900 K": [0.66, 0.83, 3.7, 31]}}, "undoped_seebeck_coefficient_microvolt_per_K": {"300 K": -63, "600 K": -33, "900 K": -23}, "undoped_seebeck_coefficient_with_scattering_by_density_of_states_microvolt_per_K": {"300 K": -433, "600 K": -227, "900 K": -165}, "undoped_seebeck_coefficient_by_axis_microvolt_per_K": {"a": {"300 K": -101, "600 K": -63, "900 K": -51}, "c": {"300 K": 394, "600 K": 309, "900 K": 274}}, "undoped_conductivity_over_relaxation_time_1e18_per_ohm_m_s": {"300 K": 0.023, "600 K": 0.68, "900 K": 2.5}, "undoped_conductivity_over_relaxation_time_by_axis_1e18_per_ohm_m_s": {"a": {"300 K": 0.032, "600 K": 0.94, "900 K": 3.5}, "c": {"300 K": 0.0052, "600 K": 0.17, "900 K": 0.65}}, "undoped_carriers_of_each_sign_per_cm3": {"300 K": 8.2e+16, "600 K": 3e+18, "900 K": 1.3e+19}, "fermi_level_below_the_valence_band_top_eV": {"300 K": [-0.1, -0.04, 0.04, 0.24], "600 K": [-0.19, -0.13, 0.0, 0.23], "900 K": [-0.22, -0.2, -0.06, 0.2]}, "conductivity_mass_in_electron_masses": {"300 K": [0.27, 0.27, 0.3, 0.55], "600 K": [0.34, 0.34, 0.36, 0.57], "900 K": [0.42, 0.42, 0.44, 0.6]}, "seebeck_mass_in_electron_masses": {"300 K": [1.2, 1.2, 1.1, 1.0], "600 K": [1.1, 1.1, 1.1, 1.2], "900 K": [1.2, 1.2, 1.2, 1.4]}, "highest_power_factor_over_relaxation_time_1e10_W_per_m_K2_s": {"300 K": 18, "600 K": 35, "900 K": 59}, "doping_at_that_power_factor_per_cm3": {"300 K": 7e+19, "600 K": 2e+20, "900 K": 1e+21}, "seebeck_coefficient_at_that_power_factor_microvolt_per_K": {"300 K": 163, "600 K": 165, "900 K": 112}, "gap_of_these_bands_eV": 0.27}, "ground_state": {"method": "r²SCAN+rVV10", "program": "dft", "energy_above_hull_meV_per_atom": 0, "magnetic_order": "none"}, "notes_on_the_results": {"notes": ["The bands are r²SCAN's, corrected by a fit to HSE06's own levels at 48 k-points. Near the edges the fit misses a point that is left out of it by about 1 meV, on average.", "The bands have a gap of 0.27 eV, against a gap of 0.23 eV in r²SCAN with spin–orbit coupling. HSE06 was made self-consistent on a thin k-mesh, which can widen a narrow gap by about 0.05 eV.", "Within 0.3 eV of their top, the valence bands have maxima at a point near k = (0, 0.05, 0.6) (one valley). Here k is in the reciprocal axes of the conventional cell. Valleys with a barrier of under 15 meV between them count as one. Where two bands cross, the interpolation can make the crossing look like a valley.", "The sums count the calculated bands' states within 1.2 eV of the band edges, with BoltzTraP2's limit on the Fermi function's argument (fd._FD_XMAX) set to 60. For the second set, our script finds the mean squared velocity at each energy in bins of 0.005 meV, on up to eight randomly shifted k-meshes.", "BoltzTraP2 interpolated the bands from 1,858 k-points that symmetry leaves distinct, and misses further points near the edges by about 1 meV. The crystal's lattice planes lie up to 10.3 Å apart, so each k-point near a band edge was put on a line of 16 across the zone, at right angles to those planes. As a check, the sums were repeated with lines of half as many, and with a Fourier series that is smoother from one line to the next, and on a coarser mesh of the interpolated bands, each time with other random shifts. That changes the given tables of Seebeck coefficients and conductivities by 2% or less, with a coefficient's size taken as at least 86 μV/K and at most 500.", "The undoped crystal's own electrons and holes change the coefficient by 10 μV/K or more up to 10¹⁸ per cm³ at 300 K, up to 10¹⁹ at 600 K and up to 10²⁰ at 900 K, and the second set's often at heavier doping and lower temperature too. Those values, of which some even have their sign reversed, hang on the gap, and on giving electrons and holes the same relaxation time.", "The highest power factor is sought among the dopings of 10¹⁷ to 10²¹ per cm³ that give the coefficient the carriers' own sign, and leave the Fermi level within 0.5 eV of the gap. At 900 K it is still rising at one of those limits."]}, "run_times": {"this_property": ["r²SCAN single point, 2 runs (5 atoms): 3 s (64 k-points) and 6 s (338 k-points) on 4 vCPUs (AMD EPYC).", "r²SCAN single point with band energies, 2 runs (5 atoms, 147 k-points): 4 s (bands at 3 k-points) and 14 s (bands at 88 k-points) on 4 vCPUs.", "r²SCAN+SOC single point with band energies, 15 runs (5 atoms, 121 k-points): from 20 s (bands at 55 k-points) to 2.6 min (bands at 161 k-points) on 16 vCPUs, summing to 23 min.", "r²SCAN+SOC single point with band energies, 2 runs (5 atoms, 121 k-points): 47 s (bands at 8 k-points) and 56 s (bands at 6 k-points) on 4 vCPUs (Intel Xeon).", "Gaussian-process model of a hybrid's correction to the bands, 3 runs: 2 s each on 4 vCPUs (AMD EPYC), summing to 6 s.", "HSE06+SOC single point with band energies, 2 runs (5 atoms, 32 k-points, light settings): 4.2 min (bands at 18 k-points) and 4.3 min (bands at 22 k-points) on 16 vCPUs (AMD EPYC).", "BoltzTraP2, band interpolation and Boltzmann transport, 4 runs (5 atoms, 6 bands): from 43 s (1,078 irreducible k-points) to 2.1 min (1,858 irreducible k-points) on 4 vCPUs, summing to 5.3 min.", "BoltzTraP2, band interpolation and search for valleys (5 atoms, 6 bands, 421 irreducible k-points): 13 s on 4 vCPUs (Intel Xeon).", "Together these used 9.0 vCPU-hours."]}}